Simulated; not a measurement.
{"formula": "La2Si2O7", "space_group": "P-1", "property": "effective masses", "method": {"name": "r²SCAN without spin–orbit coupling or phonons, as the bare bands' conductivity masses, averaged over each edge's carriers at 300 K", "program": "The DFT code and BoltzTraP2 26.3.1"}, "notes": ["A carrier's mass is the harmonic mean over directions.", "The distance to the next band is the least at one k-point, among the states within 0.1 eV of the edge.", "A density-of-states mass gives the effective density of states at 300 K, and can lie under the conductivity mass where a band isn't parabolic.", "Values are capped at 50 mₑ. A heavier mass is only rough, and the interpolation's noise can make it far too light.", "Coordinates of k are in the reciprocal axes of the conventional cell.", "The remaining notes are on the crystal's structure and ground state.", "The gap in r²SCAN is typically 20 to 30% too narrow, by our tests."], "caution": "Some of these results are doubtful; see the notes after them.", "values": {"electron_mass_mₑ": "over 50", "electron_masses_by_direction_mₑ": {"at 6° from a": "over 50", "at 7° from b": "over 50", "at 2° from the normal to the ab plane": "over 50"}, "electron_density_of_states_mass_mₑ": 31, "effective_density_of_conduction_states_at_300_K_per_cm3": 4.2e+21, "conduction_bottom_at": "zone-boundary point k = (0.5, 0, 0)", "distance_to_the_next_conduction_band_eV": 0.0, "hole_mass_mₑ": 12, "hole_masses_by_direction_mₑ": {"at 18° from b": 5.9, "at 31° from a": 22, "at 30° from the normal to the ab plane": 34}, "hole_density_of_states_mass_mₑ": 10, "effective_density_of_valence_states_at_300_K_per_cm3": 8e+20, "valence_top_at": "near k = (0.09, 0.18, −0.38)", "distance_to_the_next_valence_band_eV": 0.0}, "structure": {"cell": {"a": 6.821, "b": 6.875, "c": 12.517, "alpha": 82.84, "beta": 88.3, "gamma": 88.88}, "sites": [["La", "2i", 0.0809, 0.3337, 0.1558], ["La", "2i", 0.2377, 0.7152, 0.3518], ["La", "2i", 0.3226, 0.2631, 0.8615], ["La", "2i", 0.3693, 0.8672, 0.6394], ["Si", "2i", 0.1625, 0.8141, 0.0885], ["Si", "2i", 0.1634, 0.1942, 0.4118], ["Si", "2i", 0.2268, 0.3956, 0.6068], ["Si", "2i", 0.4301, 0.7844, 0.8962], ["O", "2i", 0.0037, 0.3266, 0.9517], ["O", "2i", 0.0183, 0.8663, 0.6546], ["O", "2i", 0.0608, 0.9815, 0.15], ["O", "2i", 0.0766, 0.4155, 0.7086], ["O", "2i", 0.0926, 0.2833, 0.5242], ["O", "2i", 0.2937, 0.6384, 0.8385], ["O", "2i", 0.2974, 0.3521, 0.3363], ["O", "2i", 0.2995, 0.9035, 0.9827], ["O", "2i", 0.3035, 0.5971, 0.5423], ["O", "2i", 0.3086, 0.6699, 0.1656], ["O", "2i", 0.3072, 0.0053, 0.447], ["O", "2i", 0.3804, 0.3151, 0.045], ["O", "2i", 0.4026, 0.2505, 0.6531], ["O", "2i", 0.4885, 0.9622, 0.804]], "relaxed_in": "r²SCAN", "starting_structure": "a measured one from the Crystallography Open Database"}, "ground_state": {"method": "r²SCAN", "program": "dft", "energy_above_hull_meV_per_atom": 0, "magnetic_order": "none"}, "notes_on_the_results": {"notes": ["Electrons, whose edge lies at the zone-boundary point k = (0.5, 0, 0): 51 mₑ at 6° from a, 96 at 7° from b and 310 at 2° from the normal to the ab plane, with a harmonic mean of 90. Their density-of-states mass, with all bands and valleys, is 30.6 mₑ. At the edge's own wavevector, the next band lies 0.02 eV higher. Among the states within 0.1 eV of the edge, that vertical distance falls to zero.", "HSE06 puts the conduction bottom at Γ, so the electrons' masses may differ from these.", "A check of the slopes at some points suggests that the interpolation makes the electrons about 13% too heavy."], "on_the_method": {"known_error": "We have no test on bands as narrow as its electrons' and holes', whose masses depend strongly on the functional, and whose real carriers often hop as small polarons."}}, "run_times": {"this_property": ["r²SCAN single point with band energies, 2 runs (44 atoms, 16 k-points): 5 s (bands at 45 k-points) and 5 s (bands at 50 k-points) on one H100 GPU.", "r²SCAN single point with band energies, 4 runs (44 atoms, 16 k-points): from 9 s (bands at 1 k-point) to 3.2 min (bands at 320 k-points) on 16 vCPUs (AMD EPYC), summing to 7.2 min.", "BoltzTraP2, band interpolation and Boltzmann transport (44 atoms, 45 bands, 259 irreducible k-points): 11 s on 4 vCPUs (AMD EPYC).", "Together these used 1.9 vCPU-hours and 10 s of an H100."]}}